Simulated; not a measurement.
{"formula": "ZnPt2O6", "space_group": "P-31m", "property": "magnetic ground state among collinear orders", "method": {"name": "r²SCAN", "program": "dft", "known_error": "On oxides and halides that come out as metals without a U in our tests, it told rightly whether a magnet has a net moment or is an antiferromagnet in 25 of 44, and gave moments to 32 of 38 that have no magnetic order. Its competing phases and elements may have used any of our builds. Put on one zero, their energies agreed within 0.13 meV per atom in nine of ten, but about one magnetic run in fifty ended in another state."}, "notes": ["The moments are spins alone, and a site's is that within a sphere whose radius is about 0.4 of its atom's shortest bond.", "The values with spin–orbit coupling rest on a further run, with no atom moved and the spins started along c. All the others leave it out.", "Without a U, r²SCAN can turn an insulating oxide or halide with moments into a metal.", "r²SCAN can give a metal moments that are too large, or that the real one lacks, and can choose the wrong order."], "caution": "Some of these results are doubtful; see the notes after them.", "structure": {"cell": {"a": 5.154, "c": 4.284}, "sites": [["Zn", "1a", 0, 0, 0], ["Pt", "2d", "1/3", "2/3", 0.5], ["O", "6k", 0.3496, 0, 0.255]], "relaxed_in": "r²SCAN", "starting_structure": "a calculated one from the Alexandria database"}, "values": {"magnetic_order": "ferromagnetic", "kind_of_order_is_decided_in_this_method": true, "net_moment_μB_per_formula_unit": 2.0, "magnetisation_T": 0.24, "site_moments_μB": {"Pt": 0.25, "O": 0.22}, "spin_polarisation_at_fermi_level_percent": -100, "whole_band_gap_of_the_insulating_spin_eV": 1.99, "with_spin_orbit": {"sizes_of_spin_moments_μB": {"Pt": 0.22, "O": 0.19}, "net_spin_moment_μB_per_formula_unit": 1.77}, "without_it_on_the_same_k_points": {"sizes_of_spin_moments_μB": {"Pt": 0.25, "O": 0.22}, "net_spin_moment_μB_per_formula_unit": 2.0}, "list_of_orders": [{"order": "parallel spins", "energy_meV_per_magnetic_atom": 0}, {"order": "spins opposed in none of the O–O pairs at 2.61 Å, half at 2.68 Å and none of the Pt–Pt pairs at 2.98 Å (0.2 μB on only half of the O)", "energy_meV_per_magnetic_atom": 29}, {"order": "spins opposed in all of the O–O pairs at 2.61 Å and none at 2.68 Å (0.1 μB on Pt and 0.2 μB on only 2/3 of the O)", "energy_meV_per_magnetic_atom": 40}]}, "ground_state": {"method": "r²SCAN", "program": "dft", "energy_above_hull_meV_per_atom": 124}, "notes_on_the_results": {"notes": ["By their coarse meshes of k-points, the list's energies can be several meV off.", "The polarisation is averaged over about 0.1 eV, and is negative since it favours the minority spin.", "This is the lowest state found from ten collinear starts. The list's distances and energies, per Pt, are from rougher runs with fewer k-points, on the structure relaxed from parallel spins. With the two compared states relaxed and with the full k-points, the best other state of short period (spins opposed in all of the O–O pairs at 2.61 Å and none at 2.68 Å) lies 38 meV per Pt higher. An order that turns over less often, as with two layers up and two down, or unevenly, as with one spin in four, lies closer to parallel spins, at +28 meV per Pt with the full k-points, but isn't counted as the best other state. The list leaves out further states, from +43 up.", "The Pt ions lie on a symmetry axis and, by a rough count from the net moment, may have their d level partly filled, and no run started from a Jahn–Teller distortion that alternates from ion to ion. So r²SCAN could have missed a gap that needs such a distortion, or an order of the orbitals or charges.", "It is a half-metal, with its gap in the majority spin.", "Spin–orbit coupling takes the ground state's density of states at the Fermi level from 0.32 to 0.45 per eV per atom."]}}